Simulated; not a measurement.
{"formula": "Zr2MnIr4Si3", "space_group": "P-4m2", "property": "plasma frequency and Fermi velocity", "method": {"name": "r²SCAN", "program": "The DFT code and BoltzTraP2 26.3.1", "known_error": "In our tests on 28 metals, its plasma frequencies missed the measured ones by 13% in the median and were mostly too high, most of all in the magnets Fe and FeSn, at 1.7 and 2.6 times the measured."}, "notes": ["BoltzTraP2 interpolated the bands from 161 irreducible k-points. The sums over the Fermi surface are at 300 K, without spin–orbit coupling. The plasma frequency is Drude's, unscreened. All electrons are taken to have one mean free path λ, which isn't calculated. Correlations that make electrons heavier are left out.", "These are the figures of the magnetic order that is given, and can change much with that order.", "The remaining notes are on the crystal's structure and ground state.", "r²SCAN can give a metal moments that are too large, or that the real one lacks, and can choose the wrong order."], "structure": {"cell": {"a": 4.006, "c": 9.878}, "sites": [["Zr", "2g", 0, 0.5, 0.2514], ["Mn", "1a", 0, 0, 0], ["Ir", "1c", 0.5, 0.5, 0.5], ["Ir", "1d", 0, 0, 0.5], ["Ir", "2g", 0, 0.5, 0.8636], ["Si", "1b", 0.5, 0.5, 0], ["Si", "2g", 0, 0.5, 0.6327]], "relaxed_in": "r²SCAN", "starting_structure": "a calculated one from the Alexandria database"}, "values": {"plasma_frequency_eV": 2.51, "rms_fermi_velocity_1e5_m_per_s": 2.84, "resistivity_times_mean_free_path_1e-16_ohm_m2": 23.7, "lowest_plasma_frequency_eV": 2.06, "highest_plasma_frequency_eV": 2.7, "resistivity_times_mean_free_path_along_best_axis_1e-16_ohm_m2": 20.9, "resistivity_times_mean_free_path_along_worst_axis_1e-16_ohm_m2": 32.2}, "ground_state": {"method": "r²SCAN", "program": "dft", "energy_above_hull_meV_per_atom": 78, "magnetic_order": "antiferromagnetic"}, "notes_on_the_results": {"notes": ["The plasma frequency is 2.70 eV in the ab plane and 2.06 along c, with a root mean square of 2.51. On their own k-mesh, these sums have 0.47 states per eV and atom at the Fermi level.", "The resistivity times λ is 20.9 × 10⁻¹⁶ Ω m² in the ab plane and 32.2 along c, with a harmonic mean of 23.7."]}, "run_times": {"this_property": ["r²SCAN single point with band energies, 5 runs (20 atoms, 288 k-points, spin-polarised): from 28 s (bands at 30 k-points) to 4.5 min (bands at 320 k-points) on 16 vCPUs, summing to 12 min.", "BoltzTraP2, band interpolation and Boltzmann transport, 3 runs (20 atoms, 14 bands): from 3 s (30 irreducible k-points) to 3 s (161 irreducible k-points) on 4 vCPUs (AMD EPYC), summing to 9 s.", "Together these used 3.3 vCPU-hours."]}}